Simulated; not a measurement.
{"formula": "KBa2RhH8", "space_group": "P-3m1", "property": "refractive index and optical absorption", "method": {"name": "r²SCAN by independent particles, moved to HSE06's gap, without excitons, local fields, phonons or spin–orbit coupling", "program": "dft", "known_error": "In our tests on 54 crystals with direct gaps over 1.2 eV, it missed the refractive index measured below the gap by 3% on average, while Abbe numbers were about a quarter too high, and absorption near the edge was often only half the measured."}, "notes": ["If this gap lies between the filled and the empty d levels of Rh, excitations within that shell can absorb light far below it.", "The onsets share the error of HSE06's gap. In our tests on 13 compounds of Ru, Rh or Os without moments, to which it gave under 2.3 eV, HSE06's gap was always wider than the measured one, by 0.35 eV on average.", "The remaining notes are on the crystal's structure and ground state.", "The gap in r²SCAN is typically 20 to 30% too narrow, by our tests."], "structure": {"cell": {"a": 5.28, "c": 7.447}, "sites": [["K", "1a", 0, 0, 0], ["Ba", "2d", "1/3", "2/3", 0.2892], ["Rh", "1b", 0, 0, 0.5], ["H", "2d", "1/3", "2/3", 0.9334], ["H", "6i", 0.149, 0.851, 0.626]], "relaxed_in": "r²SCAN", "starting_structure": "a calculated one from the Alexandria database"}, "values": {"refractive_index_at_long_wavelengths": 2.0, "electronic_permittivity": 4.0, "refractive_index_at_589_nm": 2.09, "refractive_index_at_589_nm_by_polarisation": {"across c": 2.08, "along c": 2.1}, "birefringence_at_long_wavelengths": 0.011, "birefringence_at_589_nm": 0.023, "abbe_number": 15, "onset_of_direct_absorption_at_1_per_μm_eV": 3.54, "onset_above_band_gap_eV": 0.86, "onset_of_direct_absorption_at_10_per_μm_eV": 3.63, "direct_absorption_at_589_nm_per_μm": 0, "efficiency_of_an_ideal_solar_cell_0.5_μm_thick_by_direct_absorption_percent": 0.8}, "ground_state": {"method": "r²SCAN", "program": "dft", "energy_above_hull_meV_per_atom": 42, "magnetic_order": "none"}, "notes_on_the_results": {"notes": ["Every transition is moved up by 0.66 eV, which makes the least direct gap 3.51 eV, as in HSE06. The band gap in HSE06 is 2.67 eV, and without phonons nothing is absorbed between the two.", "The transition across r²SCAN's least direct gap, at Γ, is allowed: its Kane energy 2|p|²/m is 1.45 eV, as a mean over polarisations (2.2 across c and 0.00 along c). That is summed over the 2 transitions within about 0.03 eV of the lowest.", "The polarisations' onsets lie close together: their spread, from where one reaches 1 per μm to where all do, is 0.06 eV.", "Up to 11 eV, the mean ε₂, smoothed by 0.1 eV, has peaks of 2.0 at 3.8 eV, 5.2 at 5.3 eV, 6.2 at 6.1 eV and 4.6 at 8.0 eV.", "Sunlight (AM1.5G) offers 4.3 mA/cm² above the band gap of 2.67 eV, of which a film 500 nm thick on a mirror, with no reflection at its front, absorbs 0.4 by direct transitions. With only the radiative loss of a perfect absorber with that gap, a film's efficiency would be 0.8%. With so indirect a gap a real film also absorbs with a phonon's help, as silicon does, and could be far more efficient."]}, "run_times": {"this_property": ["HSE06 single point with band energies (12 atoms, 75 k-points, bands at 6 k-points): 13 s on 16 vCPUs (Intel Xeon).", "r²SCAN single point with independent-particle optics (12 atoms, 108 k-points, 81 bands, k·p interpolation between the k-points): 20 s on 4 vCPUs (AMD EPYC).", "r²SCAN single point with independent-particle optics (12 atoms, 108 k-points, 1 k-point for the optics, 35 empty bands): 7 s on 4 vCPUs (AMD EPYC).", "Together these used 5.3 vCPU-minutes."]}}